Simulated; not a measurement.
{"formula": "BaMnO3", "space_group": "P6_3/mmc", "property": "the electronic permittivity and Born charges in a chosen functional, on the same structure", "method": {"name": "the electrons' response, starting from the crystal as relaxed in r²SCAN+U (U = 1.7 eV on Mn)", "program": "our DFT code", "settings": {"functional": "pbesol"}, "run_in": "PBEsol", "as_run": ["Our DFT code calculated the response to a field by perturbation theory in PBEsol, on the structure from r²SCAN+U, in its magnetic order and averaged over that order's domains."], "by_quantity": ["birefringence: PBEsol, on the structure from r²SCAN+U, of the electrons alone, at long wavelengths; in size", "electronic permittivity: PBEsol, on the structure from r²SCAN+U", "refractive index: PBEsol, on the structure from r²SCAN+U, of the electrons alone, at long wavelengths"], "in_general": "Perturbation theory in the chosen functional, with no U, gives the electrons' response to a uniform field, with local fields and exchange and correlation. The structure and magnetic order stay the ground state's, so a difference between functionals is the electrons' alone. Against about 20 crystals' measurements, the mean permittivity in PBEsol was typically 10% high, in r²SCAN 4% high and in HSE06 2% off, more at narrow gaps. Our DFT code, or in a repeat VASP, gives the permittivity and the Born charges, and our own scripts impose the crystal's symmetry and the charges' sum rule, and take square roots for the indices."}, "values": {"electronic_permittivity_in_PBEsol": 5.89, "refractive_index_in_PBEsol": 2.428, "birefringence_in_PBEsol": 0.842}, "structure": {"cell": {"a": 5.715, "c": 4.842}, "sites": [["Ba", "2c", "1/3", "2/3", 0.25], ["Mn", "2a", 0, 0, 0], ["O", "6h", 0.8517, 0.7034, 0.25]], "relaxed_in": "r²SCAN+U (U = 1.7 eV on Mn)", "starting_structure": "a calculated one from the Materials Project"}, "notes_on_the_results": {"notes": ["Our DFT code calculated the response to a field by perturbation theory in PBEsol, on the structure from r²SCAN+U, in its magnetic order and averaged over that order's domains.", "Electronic permittivity ε∞, with the ions held: 4.47 in the plane of a and b and 8.74 along c, with a mean of 5.89. Well below the gap and above the vibrations, the mean gives a refractive index of 2.428, and the birefringence is 0.842, with the higher index for a field along c.", "Born charges in e, as means over directions: Ba +3.06 (principal values +2.68, +3.25 and +3.25), Mn +3.35 (principal values +1.87, +1.87 and +6.31), O −2.14 (principal values −3.00, −2.18 and −1.24)."]}, "run_times": {"this_calculation": ["Our DFT code, PBEsol single point (20 atoms, 60 k-points, spin-polarised): 17 s on 4 vCPUs (AMD EPYC).", "Our DFT code, PBEsol DFPT permittivity and Born charges with their ground state (20 atoms, 60 k-points, 240-point k-mesh for the field's response in a reduced basis, spin-polarised): 2.9 min on 16 vCPUs (AMD EPYC).", "Together these used 48 vCPU-minutes."]}}